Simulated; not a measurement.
{"formula": "Sc2Pt2Zn", "space_group": "Immm", "property": "plasma frequency and Fermi velocity", "method": {"name": "r²SCAN", "program": "The DFT code and BoltzTraP2 26.3.1", "known_error": "In our tests on 28 metals, its plasma frequencies missed the measured ones by 13% in the median and were mostly too high, most of all in the magnets Fe and FeSn, at 1.7 and 2.6 times the measured."}, "notes": ["BoltzTraP2 interpolated the bands from 381 irreducible k-points. The sums over the Fermi surface are at 300 K, without spin–orbit coupling. The plasma frequency is Drude's, unscreened. All electrons are taken to have one mean free path λ, which isn't calculated. Correlations that make electrons heavier are left out."], "values": {"plasma_frequency_eV": 4.27, "rms_fermi_velocity_1e5_m_per_s": 4.33, "resistivity_times_mean_free_path_1e-16_ohm_m2": 13.0, "lowest_plasma_frequency_eV": 2.64, "highest_plasma_frequency_eV": 5.96, "resistivity_times_mean_free_path_along_best_axis_1e-16_ohm_m2": 7.67, "resistivity_times_mean_free_path_along_worst_axis_1e-16_ohm_m2": 25.8}, "structure": {"cell": {"a": 4.233, "b": 5.548, "c": 7.665}, "sites": [["Sc", "4i", 0, 0, 0.3019], ["Pt", "4g", 0, 0.2626, 0], ["Zn", "2b", 0, 0.5, 0.5]], "relaxed_in": "r²SCAN", "starting_structure": "a calculated one from the Alexandria database"}, "ground_state": {"method": "r²SCAN", "program": "dft", "energy_above_hull_meV_per_atom": 46, "magnetic_order": "none"}, "notes_on_the_results": {"notes": ["The plasma frequency is 5.96 eV along a, 3.50 along c and 2.64 along b, with a root mean square of 4.27. On their own k-mesh, these sums have 0.67 states per eV and atom at the Fermi level.", "The resistivity times λ is 7.67 × 10⁻¹⁶ Ω m² along a, 16.1 along c and 25.8 along b, with a harmonic mean of 13.0."]}, "run_times": {"this_property": ["r²SCAN single point with band energies, 3 runs (5 atoms, 576 k-points): from 12 s (bands at 152 k-points) to 19 s (bands at 320 k-points) on 4 vCPUs (AMD EPYC), summing to 46 s.", "BoltzTraP2, band interpolation and Boltzmann transport, 2 runs (5 atoms, 4 bands): 4 s (152 irreducible k-points) and 5 s (381 irreducible k-points) on 4 vCPUs (AMD EPYC).", "Together these used 3.7 vCPU-minutes."]}}